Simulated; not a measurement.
{"formula": "CdZnSeS", "space_group": "R3m", "property": "Bader charges", "method": {"name": "r²SCAN, with Bader's analysis of the density", "program": "our DFT code", "known_error": "In our tests on over 100 crystals, our DFT code's and VASP's mean charges of an element differed by 0.01 e in the median, and by about 0.3 e at most, in perchlorates, where our DFT code's match a calculation with all the electrons."}, "notes": ["A Bader charge is not an oxidation state: in a salt it's usually smaller, and in an alloy it also counts how the atoms share the space.", "Our own script averages the atoms' charges, and gives any maximum of the density on a bond between two like atoms of a non-metal or metalloid to those atoms.", "The remaining notes are on the crystal's structure and ground state.", "The gap in r²SCAN is typically 20 to 30% too narrow, by our tests."], "values": {"mean_charges_e": {"Cd": 0.82, "Zn": 0.95, "Se": -0.82, "S": -0.95}, "mean_basin_volumes_Å3": {"Cd": 20.7, "Zn": 14.7, "Se": 31.0, "S": 29.5}}, "structure": {"cell": {"a": 4.045, "c": 20.293}, "sites": [["Cd", "3a", 0, 0, 0], ["Zn", "3a", 0, 0, 0.4908], ["Se", "3a", 0, 0, 0.6111], ["S", "3a", 0, 0, 0.1246]], "relaxed_in": "r²SCAN", "starting_structure": "a calculated one from the Alexandria database"}, "ground_state": {"method": "r²SCAN", "program": "our DFT code", "energy_above_hull_meV_per_atom": 86, "magnetic_order": "none"}, "run_times": {"this_property": ["Our DFT code, r²SCAN single point with Bader charges (4 atoms, 500 k-points): 6 s on 4 vCPUs (AMD EPYC)."]}}